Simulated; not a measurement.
{"formula": "Ag3TeS3Cl", "space_group": "R3m", "property": "refractive index and optical absorption", "method": {"name": "r²SCAN+rVV10 by independent particles, moved to HSE06's gap, without excitons, local fields, phonons or spin–orbit coupling", "program": "dft", "known_error": "In our tests on 54 crystals with direct gaps over 1.2 eV, it missed the refractive index measured below the gap by 3% on average, while Abbe numbers were about a quarter too high, and absorption near the edge was often only half the measured."}, "notes": ["Local fields, which are strong in a molecule or a molecular ion, would lower the index most along its bonds, and can halve the birefringence.", "The onsets share the error of HSE06's gap. In our tests on 80 compounds of Cu or Ag, HSE06 missed the measured gap by 0.35 eV on average, and was usually too narrow.", "The remaining notes are on the crystal's structure and ground state.", "r²SCAN+rVV10 puts Cu's and Ag's filled d levels too high, so such a compound's gap is typically 0.6 to 1.1 eV too narrow, and can close."], "caution": "Some of these results are doubtful; see the notes after them.", "structure": {"cell": {"a": 7.756, "c": 11.302}, "sites": [["Ag", "9b", 0.1345, 0.8655, 0], ["Te", "3a", 0, 0, 0.6722], ["S", "9b", 0.1534, 0.8466, 0.7774], ["Cl", "3a", 0, 0, 0.3364]], "relaxed_in": "r²SCAN+rVV10", "starting_structure": "a calculated one, made by putting other elements into a structure from the Materials Project or the Crystallography Open Database and relaxing it with the learned potential PET-OMat"}, "values": {"refractive_index_at_long_wavelengths": 2.49, "electronic_permittivity": 6.19, "refractive_index_at_589_nm": 2.75, "refractive_index_at_589_nm_by_polarisation": {"across c": 2.84, "along c": 2.55}, "birefringence_at_long_wavelengths": 0.179, "birefringence_at_589_nm": 0.286, "abbe_number": null, "onset_of_direct_absorption_at_1_per_μm_eV": 2.49, "onset_above_band_gap_eV": 0.25, "onset_of_direct_absorption_at_10_per_μm_eV": 2.75, "direct_absorption_at_589_nm_per_μm": 0, "efficiency_of_an_ideal_solar_cell_0.5_μm_thick_by_direct_absorption_percent": 11.3}, "ground_state": {"method": "r²SCAN+rVV10", "program": "dft", "energy_above_hull_meV_per_atom": 2, "magnetic_order": "none"}, "notes_on_the_results": {"notes": ["Every transition is moved up by 0.67 eV, which makes the least direct gap 2.45 eV, as in HSE06. The band gap in HSE06 is 2.25 eV, and without phonons nothing is absorbed between the two.", "The transition across r²SCAN+rVV10's least direct gap, at Γ, is allowed: its Kane energy 2|p|²/m is 2.79 eV, as a mean over polarisations (2.3 across c and 3.7 along c). That is summed over the 3 transitions within about 0.03 eV of the lowest.", "Up to 9 eV, the mean ε₂, smoothed by 0.1 eV, has peaks of 8.2 at 3.8 eV and 6.1 at 5.2 eV.", "The mean index rises by 0.3979 from 656 to 486 nm, for an Abbe number of 4.4, which doesn't count, since the crystal absorbs at or near those wavelengths.", "Sunlight (AM1.5G) offers 9.8 mA/cm² above the band gap of 2.25 eV, of which a film 500 nm thick on a mirror, with no reflection at its front, absorbs 6.3 by direct transitions. With only the radiative loss of a perfect absorber with that gap, a film's efficiency would be 11.3%.", "Spin–orbit coupling, which is left out, narrows the least direct gap by 0.08 eV, and may move the onsets by as much."]}, "run_times": {"this_property": ["HSE06 single point with band energies (8 atoms, 50 k-points, bands at 4 k-points): 30 s on 16 vCPUs (Intel Xeon).", "r²SCAN+rVV10 single point with independent-particle optics (8 atoms, 108 k-points, 86 bands, k·p interpolation between the k-points): 44 s on 4 vCPUs (Intel Xeon).", "r²SCAN+rVV10 single point with independent-particle optics (8 atoms, 108 k-points, 1 k-point for the optics, 15 empty bands): 26 s on 4 vCPUs (Intel Xeon).", "Together these used 13 vCPU-minutes."]}}